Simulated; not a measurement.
{"formula": "Ta3VW2", "space_group": "P4/mmm", "property": "Bader charges", "method": {"name": "r²SCAN, with Bader's analysis of the density", "program": "our DFT code", "known_error": "In our tests on over 100 crystals, our DFT code's and VASP's mean charges of an element differed by 0.01 e in the median, and by about 0.3 e at most, in perchlorates, where our DFT code's match a calculation with all the electrons."}, "notes": ["Sites are numbered by element in the order of the structure's list, and are given only where an element's atoms differ by 0.05 e or more.", "A Bader charge is not an oxidation state: in a salt it's usually smaller, and in an alloy it also counts how the atoms share the space.", "Our own script averages the atoms' charges, and gives any maximum of the density on a bond between two like atoms of a non-metal or metalloid to those atoms.", "Electrons between the atoms, as in an electride, count as an atom's unless the density has a maximum there.", "The values leave out spin–orbit coupling.", "The remaining notes are on the crystal's structure and ground state.", "r²SCAN can give a metal moments that are too large, or that the real one lacks, and can choose the wrong order."], "values": {"mean_charges_e": {"Ta": 0.43, "V": 0.29, "W": -0.8}, "charges_of_unlike_sites_e": {"Ta1": 0.71, "Ta2": 0.3}, "mean_basin_volumes_Å3": {"Ta": 16.2, "V": 13.1, "W": 19.2}}, "structure": {"cell": {"a": 3.229, "c": 9.597}, "sites": [["Ta", "1a", 0, 0, 0], ["Ta", "2g", 0, 0, 0.3335], ["V", "1d", 0.5, 0.5, 0.5], ["W", "2h", 0.5, 0.5, 0.1697]], "relaxed_in": "r²SCAN", "starting_structure": "a calculated one from the Alexandria database"}, "ground_state": {"method": "r²SCAN", "program": "our DFT code", "energy_above_hull_meV_per_atom": 52, "magnetic_order": "antiferromagnetic"}, "run_times": {"this_property": ["Our DFT code, r²SCAN single point with Bader charges (12 atoms, 512 k-points, spin-polarised): 32 s on 16 vCPUs (AMD EPYC)."]}}